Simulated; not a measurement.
{"material": "amorphous Sr₀.₇Ti₀.₃O₁.₃ on 3C-SiC", "family": "amorphous insulators on silicon, germanium and other cubic channels", "design": {"channel": "3C-SiC", "host": "Sr", "guest": "Ti", "share": 0.3, "nitrogen": 0}, "what": "band alignment of amorphous Sr₀.₇Ti₀.₃O₁.₃ and 3C-SiC(001), as the mean of 10 stacks", "method": "A stack is periodic, with two abrupt interfaces on 3C-SiC(001), and has no native oxide, interlayer, hydrogen or fixed charge. Both of the channel's faces end in Si. The insulator has just enough extra anions to take the electrons of the faces' cut bonds. The insulator was melted and quenched between the faces by the learned potential PET-MAD, with every mass set to 25 u, under restraints that keep the channel whole, its back bonds free of anions, the anions apart and the film unpolarised. Then r²SCAN relaxed it for up to about eight steps at one k-point, with the channel's inner planes held, and lined up the two sides by the potentials at their atoms. The insulator's edges are medians over 6 cells of the glass alone, which PET-MAD quenched and r²SCAN relaxed. They are from PBE0 with 1/ε∞ of exact exchange, in one snapshot of PET-MAD's zero-point and 300 K vibrations. The channel's edges are HSE06's at r²SCAN's lattice, with the valence edge raised as spin–orbit coupling raises r²SCAN's. The code is our DFT code, but for the channel's lattice and spin–orbit shift and the glass's ε∞, which are VASP's. The optical permittivity is from r²SCAN in VASP.", "check_against_measurements": {"summary": "This method failed its check, against internal photoemission from one group on 12 channels and photoemission from seven groups on silicon. Between channels, a change in the insulator's conduction edge over the channel's valence edge was 0.68 eV off (root mean square), where 0.5 was allowed and predicting no change gives 0.70. A change of insulator was 0.69 eV off for electrons, against 0.64, and 0.87 for holes, against 0.92. Without silica, both were about twice as far off as predicting no change. Against internal photoemission, the conduction edges of insulators other than silica lay 0.5 eV too low on silicon, on average, and 0.5 eV too high on germanium. Barriers for holes were 0.7 eV too high on average, and Al₂O₃'s and HfO₂'s on silicon 0.9 to 2.3 eV too high. Nine of the alloy channels weren't compared, SiGe among them. The channel's gap, which the barrier for electrons subtracts, is unchecked, as are the density, the permittivity and the bonds.", "properties": {}}, "caveats": ["The potential feels no long-range field, and it sets where the ions near the interface end up, and so the interface's dipole. Melting eight pairs again in r²SCAN moved their mean barriers by up to 0.7 eV, and the standard errors leave that out.", "A stack has a gap if r²SCAN gives it over 0.3 eV at its one k-point. The others are averaged in, and the mean is unsound if they are the majority.", "By our own rule, a cell is partly crystallised if its cations' strongest Bragg peak is over half a perfect crystal's. Glassy ones have 0.15 to 0.4 of it, and some lie between.", "The hybrid's gaps of these glasses can miss those of real films by about 2 eV either way. Silica's is 9.9 eV against a measured 8.9 (Afanas'ev and Stesmans, 2000)."], "percent_of_stacks_with_a_gap": 100.0, "channel_gap_ev": 2.221, "values": {"electron_barrier_ev": 2.856, "hole_barrier_ev": 0.379, "insulator_gap_ev": 5.456, "density_g_cm3": 3.965, "optical_permittivity": 3.248}, "standard_errors_of_sampling": {"electron_barrier_ev": 0.192, "hole_barrier_ev": 0.201, "insulator_gap_ev": 0.095, "density_g_cm3": 0.026, "optical_permittivity": 0.03}, "standard_deviation_between_stacks_ev": 0.587, "with_the_glass_edges_from": {"r2scan": {"electron_barrier_ev": 2.203, "hole_barrier_ev": -0.958}, "hse06": {"electron_barrier_ev": 2.477, "hole_barrier_ev": -0.254}, "dielectric_dependent_pbe0_at_rest": {"electron_barrier_ev": 2.987, "hole_barrier_ev": 0.451}}, "partly_crystallised_but_counted_with_the_rest": {"stacks": "0 of 10", "cells_of_the_glass": "0 of 6"}, "definitions": "The barrier for holes is the channel's valence edge less the insulator's, and that for electrons is the insulator's conduction edge less the channel's. By our own rule, the glass's valence edge passes over one filled level for every 20 anions, which in oxides usually puts it 0.2 to 0.7 eV under the highest, and with nitrogen can put it further. Its conduction edge passes over up to as many empty levels that are spread over fewer than ten atoms.", "run_times": ["r²SCAN and HSE06 on the channel's crystal in our DFT code (8 atoms): 9 s on 16 vCPUs (AMD EPYC).", "melt, quench and vibrations of the glass with PET-MAD, 6 runs (101 atoms): 1,499 to 1,997 s each on 4 vCPUs (AMD EPYC).", "r²SCAN relaxation of the glass in our DFT code, 6 runs (101 atoms): 167 to 757 s each on 16 vCPUs (AMD EPYC, Intel Xeon).", "levels of the glass in our DFT code, once with HSE06 and twice with dielectric-dependent PBE0, 6 runs (101 atoms): 287 to 1,269 s each on 16 vCPUs (AMD EPYC, Intel Xeon).", "melt and quench of the insulator on the channel with PET-MAD, 10 runs (233 atoms): 551 to 1,121 s each on 16 vCPUs (AMD EPYC, Intel Xeon).", "r²SCAN relaxation of the stack in our DFT code, 10 runs (233 atoms): 143 to 611 s each on 16 vCPUs (AMD EPYC, Intel Xeon)."]}